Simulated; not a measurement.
{"formula": "Sb2O3", "space_group": "Pccn", "property": "point defect", "of": {"defect": "interstitial O"}, "method": {"name": "r²SCAN supercell at one k-point, searched from several starting structures in PBEsol, corrected for its size, and set against HSE06's band edges", "program": "VASP 6.6.1, with our DFT code for the band edges and the permittivity, and pydefect 0.10.1 for the correction", "known_error": "This sort of defect wasn't checked systematically, but donors' levels deeper than 0.1 eV were 0.4 eV from measured ones on average, and anion vacancies' 0.6 eV; formation energies were 0.5 eV off for Schottky and Frenkel pairs, nearly all in halides, and a like calculation of neutral oxygen vacancies was 0.8 eV off."}, "notes": ["Only its likeliest places were calculated, so a lower one may have been missed. Only the nearest neighbours are listed, so longer bonds may be left out. HSE06 often makes so wide a gap too narrow, by a few tenths of an eV or, in the widest, by over 2 eV, so levels may lie further from one edge or both than is given, and one just inside the true gap may be missed. The edges' error also passes into the formation energies of charged states, and of those with a shallow or localised carrier.", "The remaining notes are on the crystal's structure and ground state.", "The gap in r²SCAN is typically 20 to 30% too narrow, by our tests."], "caution": "Some of these results are doubtful; see the notes after them.", "values": {"host_band_gap_eV": 3.19, "stable_charges": [0, -2], "further_charges_may_be_stable": true, "transition_levels": [{"charges": "0/-2", "above_valence_band_eV": 1.58, "below_conduction_band_eV": 1.61}], "formation_energy_with_fermi_level_at_valence_band_top_eV": {"0": 1.21, "-2": 4.37}, "formation_energy_with_fermi_level_in_mid_gap_eV": 1.17, "growth_for_these_energies": {"favours_the_defect": "most", "chemical_potentials_from_elements_at_0_K_eV": {"O": -1.98}, "in_equilibrium_with": ["solid SbO₂ from the Materials Project"]}, "opposite_growth": {"chemical_potentials_from_elements_at_0_K_eV": {"O": -2.34}, "in_equilibrium_with": ["elemental Sb"], "adds_to_formation_energy_eV": 0.36}}, "structure": {"cell": {"a": 5.029, "b": 12.519, "c": 5.438}, "sites": [["Sb", "8e", 0.0465, 0.1274, 0.1786], ["O", "4c", 0.25, 0.25, 0.5247], ["O", "8e", 0.152, 0.0592, 0.8567]], "relaxed_in": "r²SCAN", "starting_structure": "a measured one from the Crystallography Open Database"}, "ground_state": {"method": "r²SCAN", "program": "our DFT code", "energy_above_hull_meV_per_atom": 0, "magnetic_order": "none"}, "notes_on_the_results": {"notes": ["Charges from 0 to −2 were calculated, in a supercell of 80 atoms whose images lie 10.9 Å apart. There, at one mean-value k-point, away from Γ, VASP relaxed eleven defect structures with PBEsol, and then, with r²SCAN, the best at each charge that the defect held. A relaxation stops, often at its first step in the second functional, once it is predicted to gain under 4 meV more in the first or 8 meV in the second, and that gain is counted. One that runs out of steps may have up to 50 meV left. The size correction (after Kumagai and Oba) uses a static permittivity taken as 13 to over 200 by axis. In our DFT code's perturbation theory with r²SCAN a polar vibration is too near zero in frequency to fix the permittivity, and that vibration is taken as real and very soft.", "Aligned by the mean electrostatic potential, HSE06's valence-band top lies 0.38 eV below r²SCAN's, and its conduction-band bottom 0.20 eV above r²SCAN's, whose gap is 2.61 eV with the supercell's settings. These values leave out spin–orbit coupling, which hardly changes the ground state's gap. Unless it is said below, a deep level stays put while those edges move, so its depth changes by that edge's shift.", "The level (0/−2) takes more than one electron at once (negative U), and there the charge −1 lies 0.14 eV higher with its hole self-trapped (and its self-interaction taken out).", "At a charge of −2, it has 2 Sb at 2.01 to 2.10 Å. At a charge of 0, it has 2 Sb at 1.87 to 2.26 Å.", "From its element at 0 K, whatever else that would form, it costs 1.97 eV less.", "The following capture's numbers are only for information, and aren't settled, since one of its two states is never stable. At a charge of −1 the defect can capture an electron from the conduction-band bottom, which frees 1.75 eV. The atoms then move, by 4.4 amu^½ Å in mass-weighted distance, and give 0.99 eV to phonons, so the emission peaks at 0.76 eV. Of that relaxation, 0.34 eV is the correction for the cell's size, mostly for the ions' polarisation beyond it. The motion and its forces are only those within the cell. By the forces that set off that motion, the phonons' mean energy is 56 meV, and so the Huang–Rhys factor is 18. That makes the band 0.55 eV wide at half its height in the cold, and 0.62 eV at 300 K. The two states' parabolas cross 0.15 eV up, which is the classical barrier to capture without light. Any error in HSE06's gap passes into these energies. This capture is at the level (−1/−2), 1.44 eV above the valence-band top and 1.75 eV below the conduction-band bottom. That isn't among the levels above, since the state at a charge of −1 misses being stable by 0.14 eV where it comes nearest. In that state the hole traps itself. 30% of its orbital is on one Sb, with 44% in all on four O nearby. The Sb's 5 bonds to O, of 2.02 to 2.46 Å, shorten by between 0.04 and 0.17 Å. At one O, the angle between its two bonds opens from 122° to 135°. Another bond of 2.31 Å, between one O and one Sb, lengthens by 0.15 Å.", "No run was made at a positive charge, since the search stops where PBEsol shows no level of the defect's own for more holes, so such a state isn't ruled out.", "With the Fermi level at the valence-band top, the formation energy is 2.93 eV at a charge of −1. By these runs that charge is never stable.", "O₂ is taken as no richer than at 1000 K and 1 bar, and all else is at 0 K. With the Fermi level less than 1.01 eV below the conduction-band bottom its energy is below zero, so it would form until it had pushed the Fermi level back.", "Another form of this crystal is 2 meV per atom lower, so this one may be unstable to a distortion that this supercell can't hold.", "The remaining notes are on the crystal's structure and ground state.", "The crystal's relaxation moved far from the starting structure."]}, "run_times": {"this_property": ["Our DFT code, r²SCAN single point, 2 runs (20 atoms): 8 s (36 k-points) and 15 s (120 k-points) on 4 vCPUs (AMD EPYC).", "Our DFT code, HSE06 single point (20 atoms, 36 k-points): 53 s on 16 vCPUs (AMD EPYC).", "Our DFT code, r²SCAN single point with band energies (20 atoms, 64 k-points, bands at 4 k-points): 12 s on 4 vCPUs (AMD EPYC).", "Our DFT code, r²SCAN DFPT Γ-point phonons, permittivity and Born charges with their ground state (20 atoms, 48 k-points, further k-points of its own for the field's response): 69 s on 16 vCPUs (AMD EPYC).", "Our DFT code, r²SCAN DFPT Γ-point phonons with their ground state (20 atoms, 160 k-points): 1.7 min on 16 vCPUs (AMD EPYC).", "pydefect, finite-size charge corrections, 13 runs: 3 to 19 s each on 4 vCPUs, summing to 78 s.", "Its runs, timed or not, include those on the perfect crystal, and any on an element, but not those behind its hull of competing phases."]}}